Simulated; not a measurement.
{"formula": "Li2EuGeO4", "space_group": "I-42m", "property": "refractive index and optical absorption", "method": {"name": "r²SCAN by independent particles, moved to HSE06's gap, without excitons, local fields, phonons or spin–orbit coupling", "program": "dft", "known_error": "We have no test on magnets, and in our tests on 54 other crystals with direct gaps over 1.2 eV, it missed the refractive index measured below the gap by 3% on average."}, "notes": ["The onsets share the error of HSE06's gap. In our tests on three rock-salt chalcogenides of divalent europium, HSE06's gap was 1 to 1.5 eV narrower than the measured one, and we have no test on its other compounds.", "The remaining notes are on the crystal's structure and ground state.", "r²SCAN can make the volume of a compound of divalent Eu 5% too small.", "r²SCAN puts europium's filled 4f states too high, so the real gap may be much wider than r²SCAN's.", "r²SCAN can choose the wrong magnetic order, or give one to a crystal that really has none."], "caution": "Some of these results are doubtful; see the notes after them.", "values": {"refractive_index_at_long_wavelengths": 1.84, "electronic_permittivity": 3.38, "refractive_index_at_589_nm": 1.97, "refractive_index_at_589_nm_by_polarisation": {"across c": 1.95, "along c": 2.01}, "birefringence_at_long_wavelengths": 0.039, "birefringence_at_589_nm": 0.053, "abbe_number": null, "onset_of_direct_absorption_at_1_per_μm_eV": 2.26, "onset_above_band_gap_eV": 0.22, "onset_of_direct_absorption_at_10_per_μm_eV": 3.76, "direct_absorption_at_589_nm_per_μm": 0, "efficiency_of_an_ideal_solar_cell_0.5_μm_thick_by_direct_absorption_percent": 16.9}, "structure": {"cell": {"a": 5.243, "c": 6.777}, "sites": [["Li", "4d", 0, 0.5, 0.25], ["Eu", "2a", 0, 0, 0], ["Ge", "2b", 0, 0, 0.5], ["O", "8i", 0.1939, 0.1939, 0.3485]], "relaxed_in": "r²SCAN", "starting_structure": "a calculated one, made by putting other elements into a structure from the Materials Project or the Crystallography Open Database and relaxing it with the learned potential PET-OMat"}, "ground_state": {"method": "r²SCAN", "program": "dft", "energy_above_hull_meV_per_atom": 27, "magnetic_order": "ferromagnetic"}, "notes_on_the_results": {"notes": ["Every transition is moved up by 1.88 eV, which makes the least direct gap 2.11 eV, as in HSE06. The band gap in HSE06 is 2.04 eV, and without phonons nothing is absorbed between the two.", "The transition across r²SCAN's least direct gap, at Γ, is weak: its Kane energy 2|p|²/m is 0.02 eV, as a mean over polarisations (0.03 across c and 0.00 along c). That is summed over the 3 transitions within about 0.03 eV of the lowest. No transition at that point up to 3.0 eV higher has a mean Kane energy of 1 eV.", "Some polarisation reaches 1 per μm at 2.13 eV, and at 2.26 eV all of them do, a spread of 0.13 eV. By axis, it is first reached at 2.13 eV across c and 2.26 eV along c. In between, the strongest absorption falls back to 1.2 per μm, at 2.26 eV.", "Up to 9 eV, the mean ε₂, smoothed by 0.1 eV, has peaks of 0.66 at 2.5 eV, 1.2 at 3.9 eV, 1.2 at 4.8 eV and 0.42 at 6.6 eV.", "The mean index doesn't rise from 656 nm to 486, where it is 1.91 and 1.86, so it has no Abbe number.", "Sunlight (AM1.5G) offers 13.7 mA/cm² above the band gap of 2.04 eV, of which a film 500 nm thick on a mirror, with no reflection at its front, absorbs 10.6 by direct transitions. With only the radiative loss of a perfect absorber with that gap, a film's efficiency would be 16.9%. That is as uncertain as the absorption near the edge.", "The shift exceeds the gap that it corrects, so the strength of the absorption near the edge is uncertain. Where that absorption is strong, the index is uncertain too, even at long wavelengths. In a magnet one shift for all transitions is crude, and those within an ion's own shell, which colour many such crystals, are missing. r²SCAN misplaces the f levels of Eu, so the transitions from or to them are unreliable.", "The remaining notes are on the crystal's structure and ground state.", "Going by its formulas, the lowest mixture of competing phases holds more trivalent Eu than the crystal does. r²SCAN binds that ion too weakly, and so puts the crystal too low against that mixture."]}, "run_times": {"this_property": ["HSE06 single point with band energies (8 atoms, 75 k-points, bands at 4 k-points, spin-polarised): 27 s on 16 vCPUs (Intel Xeon).", "r²SCAN single point with independent-particle optics (8 atoms, 8×8×8 k-mesh, 69 bands, k·p interpolation between the k-points, spin-polarised): 1.9 min on 4 vCPUs (Intel Xeon).", "r²SCAN single point with independent-particle optics (8 atoms, 8×8×8 k-mesh, 1 k-point for the optics, 22 empty bands, spin-polarised): 2.0 min on 4 vCPUs (Intel Xeon).", "Together these used 23 vCPU-minutes."]}}